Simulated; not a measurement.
{"material": "amorphous Ta₅₁Al₄₉ oxide", "family": "amorphous high-κ oxides", "design": {"base": "Ta", "second": "Al", "second_percent": 49, "third": null, "third_percent": 0, "fourth": null, "fourth_percent": 0, "nitrogen": 0}, "nominal_atomic_percent": {"Al": 16.28, "O": 66.78, "Ta": 16.94}, "method": "One cell of this glass, which learned potentials quenched from the melt and DFT then relaxed. One cell's values scatter about the glass's. Springs kept the hot anions from pairing. So fast a quench leaves more disorder than a real glass has, and the composition may really crystallise or unmix. VASP then calculated the cells in r²SCAN+rVV10 at one k-point, without spin. A cell counts as relaxed if no force is over 0.15 eV/Å. A learned potential proposes how the ions follow a strain or a field, and directions in which it slides are pinned. That can leave one cell's modulus a fifth too high. The moduli are Voigt's averages, an upper bound. Neighbours are counted within 1.32 times the cation's usual distance to its three nearest anions, and their means are over the cations. The mean bond length averages each kind of bond's median. The formation energy is from the elements' crystals and molecules, whose runs had their own cutoff and k-meshes, with no correction. The electrons' responses are plain r²SCAN's. The spectrum is of independent electrons on a finer mesh, with the empty bands raised by HSE06's shift. Tauc's line is fitted where α is 30,000 to 200,000 per cm, and no gap is given where it ends well below the cells' lowest transitions. The index is at 633 nm, from ε∞ in a finite field, with that spectrum's dispersion.", "check_against_measurements": {"summary": "Against measurements on dense films and bulk glasses of oxides and oxynitrides, this method's mean error, and its root-mean-square error in a change, were: density 1% low and 5% (45 cases); Young's modulus 18% low and 21% (29 cases); index 1% high and 3% (34 cases); dielectric constant κ 3% low and 37% (76 cases); Tauc gap 13% low and 23% (31 cases, and 1 with no value). Over amorphous materials of all sorts, they were 1% high and 2% for 50 bond lengths, and 1% high and 13% for 53 coordination numbers. No formation energy or thermal conductivity was compared.", "properties": {"density": {"bar": "met", "least_change_taken_as_resolved": "12%"}, "Young's modulus": {"bar": "missed, with an error in a change of 21% (23% among films), against a bar of 11% and 64% for predicting no change", "least_change_taken_as_resolved": "26%"}, "refractive index": {"bar": "missed, with an error in a change of 4.1% among films, against a bar of 3.5% and 19% for predicting no change", "least_change_taken_as_resolved": "7%"}, "dielectric constant κ": {"bar": "missed, with an error in a change of 37% (45% among films), against a bar of 15% and 90% for predicting no change", "least_change_taken_as_resolved": "57%"}, "Tauc gap": {"bar": "missed, with an error in a change of 23%, against a bar of 9% and 39% for predicting no change", "least_change_taken_as_resolved": "26%"}, "mean bond length": {"bar": "missed, with an error in a change of 2.7% among films, against a bar of 2% and 22% for predicting no change", "least_change_taken_as_resolved": "4%"}, "mean coordination number": {"bar": "missed, with an error in a change of 13% (15% among films), against a bar of 10% and 69% for predicting no change", "least_change_taken_as_resolved": "17%"}}}, "atoms_in_the_cell": {"Al": 17, "O": 68, "Ta": 17}, "density_g_per_cm3": 5.797, "youngs_modulus_gpa": 106.005, "mean_coordination": 5.0, "mean_bond_length_angstrom": 1.894, "formation_energy_ev_per_atom": -3.104, "static_dielectric_constant": 10.781, "refractive_index": 1.888, "tauc_gap_ev": 4.982, "bulk_modulus_gpa": 89.828, "shear_modulus_gpa": 40.667, "electronic_dielectric_constant": 3.453, "hse06_gap_between_levels_at_gamma_ev": 4.865, "failures": [], "structure_from_the_learned_potential": {"cubic_cell_side_angstrom": 11.0, "positions_angstrom": {"Al": [[1.057, 10.108, 4.783], [2.798, 9.734, 0.395], [7.399, 8.032, 5.977], [9.926, 2.872, 9.514], [2.71, 1.456, 1.347], [6.32, 6.538, 0.028], [9.361, 2.461, 1.126], [0.176, 0.15, 10.784], [9.838, 8.523, 1.234], [9.387, 5.763, 4.354], [8.721, 2.935, 6.245], [6.727, 3.392, 10.319], [1.095, 3.332, 2.338], [10.408, 4.62, 7.152], [5.049, 0.898, 10.288], [5.581, 9.328, 9.918], [7.303, 4.963, 2.111]], "O": [[7.309, 6.722, 9.577], [6.509, 10.49, 7.348], [5.832, 7.106, 6.21], [4.213, 10.312, 10.502], [6.728, 4.781, 0.381], [7.618, 1.016, 4.064], [9.761, 1.954, 5.162], [5.299, 2.248, 3.202], [3.683, 0.387, 2.519], [2.429, 5.768, 4.555], [2.179, 8.311, 10.577], [3.565, 1.843, 10.731], [10.262, 1.642, 10.79], [10.826, 6.726, 4.544], [9.739, 5.7, 8.334], [6.051, 2.002, 0.363], [2.461, 8.798, 7.817], [0.851, 5.864, 10.92], [9.226, 10.851, 8.564], [9.574, 4.503, 5.581], [2.465, 2.413, 2.923], [1.808, 8.691, 3.915], [1.706, 0.098, 0.758], [10.568, 2.409, 2.523], [2.63, 6.451, 1.978], [0.568, 4.978, 2.505], [2.53, 0.093, 4.71], [10.286, 9.837, 0.339], [7.827, 3.145, 1.976], [8.061, 2.367, 9.632], [6.595, 10.786, 9.951], [7.683, 1.528, 6.743], [7.941, 6.579, 5.043], [8.543, 8.793, 2.395], [3.007, 4.913, 10.158], [10.649, 8.288, 8.888], [9.692, 4.036, 0.149], [3.339, 3.223, 8.048], [5.143, 1.803, 5.913], [2.855, 2.986, 5.299], [10.742, 10.635, 3.754], [6.398, 8.489, 0.203], [8.344, 8.056, 7.422], [6.35, 10.635, 1.908], [0.04, 7.447, 1.986], [5.984, 4.027, 8.848], [1.079, 4.731, 6.87], [5.035, 10.909, 4.501], [5.379, 1.535, 8.652], [4.742, 4.561, 6.119], [7.169, 3.947, 6.325], [6.759, 6.729, 1.813], [9.001, 5.453, 2.617], [7.377, 9.542, 5.111], [8.665, 0.914, 1.827], [5.409, 8.546, 3.424], [1.648, 2.929, 0.707], [1.002, 10.986, 9.209], [0.673, 3.296, 9.242], [0.364, 9.922, 6.351], [6.348, 4.84, 3.645], [5.119, 8.468, 8.504], [9.378, 7.113, 0.122], [3.404, 8.989, 1.854], [4.578, 6.757, 10.871], [3.302, 6.245, 7.212], [3.827, 8.765, 5.441], [9.672, 3.129, 7.745]], "Ta": [[5.148, 3.027, 7.516], [3.787, 9.598, 3.576], [3.777, 1.605, 4.29], [2.705, 4.743, 6.07], [2.381, 3.246, 9.868], [4.05, 7.934, 7.081], [1.288, 6.886, 3.396], [6.694, 1.473, 2.177], [6.361, 5.336, 5.392], [7.651, 0.626, 8.559], [6.732, 8.684, 2.077], [10.382, 5.664, 0.974], [0.776, 9.52, 8.114], [9.587, 1.047, 3.596], [2.76, 6.622, 0.14], [8.977, 7.23, 8.948], [6.594, 0.191, 5.614]]}}, "structure_relaxed_by_dft": {"cubic_cell_side_angstrom": 10.981, "positions_angstrom": {"Al": [[1.048, 10.079, 4.77], [2.79, 9.715, 0.395], [7.374, 8.028, 5.957], [9.916, 2.887, 9.503], [2.702, 1.458, 1.338], [6.312, 6.537, 0.041], [9.348, 2.458, 1.118], [0.177, 0.154, 10.761], [9.83, 8.512, 1.249], [9.378, 5.758, 4.346], [8.707, 2.922, 6.226], [6.72, 3.392, 10.309], [1.097, 3.332, 2.33], [10.37, 4.613, 7.143], [5.035, 0.902, 10.252], [5.575, 9.31, 9.919], [7.292, 4.951, 2.112]], "O": [[7.285, 6.69, 9.561], [6.521, 10.468, 7.326], [5.817, 7.098, 6.2], [4.21, 10.297, 10.493], [6.7, 4.775, 0.394], [7.594, 1.031, 4.043], [9.745, 1.928, 5.156], [5.281, 2.245, 3.192], [3.668, 0.376, 2.504], [2.437, 5.757, 4.588], [2.146, 8.309, 10.549], [3.55, 1.838, 10.693], [10.249, 1.645, 10.763], [10.818, 6.707, 4.555], [9.689, 5.679, 8.321], [6.029, 2.007, 0.347], [2.442, 8.791, 7.807], [0.857, 5.849, 10.895], [9.234, 10.807, 8.55], [9.54, 4.483, 5.566], [2.463, 2.41, 2.917], [1.808, 8.67, 3.907], [1.699, 0.098, 0.755], [10.553, 2.41, 2.513], [2.636, 6.418, 1.985], [0.569, 4.978, 2.515], [2.515, 0.087, 4.698], [10.267, 9.826, 0.339], [7.819, 3.137, 1.968], [8.05, 2.364, 9.622], [6.584, 10.777, 9.925], [7.675, 1.523, 6.73], [7.938, 6.575, 5.038], [8.543, 8.788, 2.419], [3.046, 4.898, 10.172], [10.635, 8.251, 8.885], [9.667, 4.032, 0.146], [3.35, 3.286, 7.999], [5.14, 1.788, 5.897], [2.844, 2.972, 5.299], [10.736, 10.605, 3.715], [6.425, 8.482, 0.204], [8.316, 8.055, 7.404], [6.331, 10.614, 1.89], [0.038, 7.425, 1.993], [5.995, 4.031, 8.84], [1.052, 4.731, 6.862], [5.018, 10.886, 4.479], [5.359, 1.54, 8.618], [4.743, 4.555, 6.095], [7.147, 3.926, 6.343], [6.76, 6.715, 1.822], [8.988, 5.437, 2.62], [7.357, 9.525, 5.069], [8.644, 0.908, 1.806], [5.395, 8.515, 3.43], [1.645, 2.929, 0.7], [0.996, 0.013, 9.183], [0.672, 3.332, 9.228], [0.345, 9.899, 6.333], [6.355, 4.817, 3.644], [5.116, 8.471, 8.494], [9.358, 7.112, 0.132], [3.401, 8.949, 1.835], [4.575, 6.781, 10.87], [3.301, 6.226, 7.251], [3.816, 8.751, 5.44], [9.654, 3.11, 7.732]], "Ta": [[5.188, 3.043, 7.484], [3.775, 9.564, 3.566], [3.762, 1.594, 4.271], [2.707, 4.708, 6.114], [2.387, 3.249, 9.837], [4.034, 7.923, 7.086], [1.31, 6.845, 3.413], [6.678, 1.47, 2.159], [6.361, 5.335, 5.385], [7.66, 0.62, 8.541], [6.732, 8.667, 2.091], [10.368, 5.668, 0.98], [0.751, 9.513, 8.104], [9.58, 1.039, 3.575], [2.75, 6.623, 0.146], [8.947, 7.226, 8.931], [6.578, 0.202, 5.589]]}}, "run_times": ["melt and quench on the learned potential PET-MAD-S 1.6 (with VASP's single points, to correct its pressure), 5 runs (102 to 103 atoms): 3,236 to 5,761 s each on 4 vCPUs (AMD EPYC, Intel Xeon).", "r²SCAN+rVV10 relaxation in VASP, 6 runs (102 to 103 atoms): 278 to 1,707 s each on 16 vCPUs (AMD EPYC, Intel Xeon).", "r²SCAN response to a field in VASP, 4 runs (102 to 103 atoms): 1,417 to 2,252 s each on 16 vCPUs (AMD EPYC, Intel Xeon).", "r²SCAN response to a field in VASP (again, by damped steps, as the Born charges had missed their sum rule), 2 runs (102 atoms): 1,532 to 3,707 s each on 16 vCPUs (AMD EPYC, Intel Xeon).", "r²SCAN+rVV10 force constants in VASP, 4 runs (102 to 103 atoms): 587 to 762 s each on 16 vCPUs (AMD EPYC, Intel Xeon).", "r²SCAN+rVV10 elastic constants in VASP, 6 runs (102 to 103 atoms): 669 to 1,318 s each on 16 vCPUs (AMD EPYC, Intel Xeon).", "HSE06 levels in VASP, 4 runs (102 to 103 atoms): 152 to 222 s each on 16 vCPUs (AMD EPYC, Intel Xeon).", "r²SCAN optical spectrum in VASP, 4 runs (102 to 103 atoms): 532 to 954 s each on 16 vCPUs (AMD EPYC, Intel Xeon).", "melt and quench on the learned potential PET-MAD-S 1.6 (102 atoms): 5,480 s on 4 vCPUs (Intel Xeon)."]}